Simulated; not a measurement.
{"formula": "YbPt4Hg", "space_group": "F-43m", "property": "plasma frequency and Fermi velocity", "method": {"name": "r²SCAN", "program": "The DFT code and BoltzTraP2 26.3.1", "known_error": "In our tests on 28 metals, its plasma frequencies missed the measured ones by 13% in the median and were mostly too high, most of all in the magnets Fe and FeSn, at 1.7 and 2.6 times the measured."}, "notes": ["BoltzTraP2 interpolated the bands from 165 irreducible k-points. The sums over the Fermi surface are at 300 K, without spin–orbit coupling. The plasma frequency is Drude's, unscreened. All electrons are taken to have one mean free path λ, which isn't calculated. Correlations that make electrons heavier are left out.", "These are the figures of the magnetic order that is given, and can change much with that order.", "The remaining notes are on the crystal's structure and ground state.", "r²SCAN binds trivalent Yb too weakly, by about 0.6 eV for each Yb atom beyond its usual error, and divalent YbCl₂ by 0.4, in our tests against measurement. It also puts Yb's filled 4f levels too high, which narrows the gap of a compound of divalent Yb or closes it."], "caution": "The crystal's structure or ground state is in some doubt; see the notes after the results.", "values": {"plasma_frequency_eV": 4.23, "rms_fermi_velocity_1e5_m_per_s": 2.93, "resistivity_times_mean_free_path_1e-16_ohm_m2": 12.4, "spin_polarisation_of_current_percent": 37}, "structure": {"cell": {"a": 7.566}, "sites": [["Yb", "4a", 0, 0, 0], ["Pt", "16e", 0.6247, 0.6247, 0.6247], ["Hg", "4c", 0.25, 0.25, 0.25]], "relaxed_in": "r²SCAN", "starting_structure": "a calculated one from the Open Quantum Materials Database"}, "ground_state": {"method": "r²SCAN", "program": "dft", "energy_above_hull_meV_per_atom": 0, "magnetic_order": "ferromagnetic"}, "notes_on_the_results": {"notes": ["The mean plasma frequency is 3.50 eV for the majority spin and 2.38 eV for the minority spin, which add in squares. In these sums the two spins have 0.20 and 1.24 states per eV and atom, with root-mean-square velocities of 6.47 and 1.78 × 10⁵ m/s. With one relaxation time, the current's spin polarisation is 37%, in favour of the majority spin.", "The remaining notes are on the crystal's structure and ground state.", "DFT often gives a metal weak moments that the real one lacks, so this one's may not be real.", "Spin–orbit coupling takes the ground state's density of states at the Fermi level from 1.10 to 1.59 per eV per atom. So large a change may come from a sharp peak, and is then unreliable.", "Spin–orbit coupling takes the ground state's largest spin moment from 0.43 to 0.24 μB."]}, "run_times": {"this_property": ["r²SCAN single point with band energies, 2 runs (6 atoms, 9×9×9 k-mesh, spin-polarised): 12 s (bands at 35 k-points) and 15 s (bands at 72 k-points) on 4 vCPUs (AMD EPYC).", "r²SCAN single point with band energies, 3 runs (6 atoms, 9×9×9 k-mesh, spin-polarised): from 17 s (bands at 165 k-points) to 92 s (bands at 320 k-points) on 16 vCPUs (Intel Xeon), summing to 2.2 min.", "BoltzTraP2, band interpolation and Boltzmann transport, 3 runs (6 atoms, 16 bands): from 12 s (72 irreducible k-points) to 15 s (165 irreducible k-points) on 4 vCPUs (AMD EPYC), summing to 41 s.", "Together these used 40 vCPU-minutes."]}}